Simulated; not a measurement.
{"formula": "LaBS3", "space_group": "P2_1/m", "property": "phonon spectrum", "method": {"name": "harmonic phonons by finite displacements in r²SCAN", "program": "The DFT code for the forces and phonopy 4.13 for the interpolation, with our own scripts for the force constants and sums", "known_error": "In our tests of r²SCAN on insulators without moments, the highest optical frequency at Γ, without any longitudinal shift, was typically 1.3% from the measured one (91 crystals) and the entropy at 298 K 1.2% (62), with nine in ten within about 6 and 4%, but one soft polar mode was 30% too low."}, "notes": ["The force constants are from frozen waves at 8 distinct wavevectors, on a superlattice that is at least 10 Å across.", "The LO–TO splitting is from Born charges and ε∞ found by perturbation theory with r²SCAN.", "The optical frequencies at Γ are without the shift of the longitudinal modes.", "The sums over the modes are given whether or not the crystal survives to each temperature, and leave out anharmonicity and thermal expansion.", "An instability between the calculated wavevectors could be missed, as could a weak one to a uniform strain.", "The Debye temperature is that of a Debye spectrum with the same mean frequency, and can lie far from the usual one, which rests on the sound waves.", "The dispersion's lines are in the reciprocal axes of the conventional cell, and run from Γ up to the wave that doubles the primitive cell. A point with * is interpolated, which is least sure for the lowest branches, and can make a real mode imaginary. At ζ = 0 the longitudinal modes have their shift for that direction.", "Wavevectors q are in the reciprocal axes of the conventional cell.", "The remaining notes are on the crystal's structure and ground state.", "The gap in r²SCAN is typically 20 to 30% too narrow, by our tests."], "caution": "The crystal's structure or ground state is in some doubt; see the notes after the results.", "structure": {"cell": {"a": 5.377, "b": 6.184, "c": 7.007, "beta": 109.31}, "sites": [["La", "2e", 0.1521, 0.25, 0.2939], ["B", "2e", 0.2138, 0.25, 0.7609], ["S", "2e", 0.9316, 0.25, 0.8481], ["S", "4f", 0.3188, 0.505, 0.6889]], "relaxed_in": "r²SCAN", "starting_structure": "a calculated one from the Alexandria database"}, "values": {"has_imaginary_modes": false, "highest_frequency_cm-1": 894, "optical_frequencies_at_gamma_cm-1": [19, 62, 67, 95, 107, 108, 123, 126, 130, 150, 160, 168, 191, 194, 198, 263, 275, 302, 310, 446, 451, 495, 497, 849, 850, 852, 868], "highest_longitudinal_frequency_at_gamma_cm-1": 893, "frequencies_at_zone_boundary_cm-1": {"q = (0, 0, 1/2)": [19, 26, 41, 55, 79, 83, 87, 90, 113, 121, 121, 132, 163, 173, 174, 184, 199, 220, 268, 271, 302, 308, 448, 451, 496, 496, 854, 857, 858, 865], "q = (1/2, 0, 1/2)": [29, 39, 62, 63, 82, 94, 95, 115, 119, 119, 133, 158, 163, 169, 171, 184, 189, 198, 265, 272, 292, 296, 448, 451, 495, 496, 861, 864, 869, 876], "q = (1/2, 0, 0)": [31, 49, 54, 63, 83, 96, 99, 113, 114, 123, 128, 147, 155, 171, 175, 186, 186, 198, 266, 272, 294, 300, 449, 450, 495, 496, 862, 863, 863, 870], "q = (0, 1/2, 0)": [48, 48, 60, 60, 93, 93, 105, 105, 117, 117, 148, 148, 175, 175, 194, 194, 213, 213, 284, 284, 294, 294, 438, 438, 484, 484, 835, 835, 890, 890], "q = (1/2, 1/2, 0)": [55, 55, 73, 73, 89, 89, 113, 113, 124, 124, 150, 150, 168, 168, 185, 185, 213, 213, 275, 275, 302, 302, 438, 438, 483, 483, 845, 845, 876, 876], "q = (0, 1/2, 1/2)": [57, 57, 62, 62, 100, 100, 106, 106, 120, 120, 152, 152, 170, 170, 195, 195, 212, 212, 282, 282, 294, 294, 439, 439, 484, 484, 837, 837, 882, 882], "q = (1/2, 1/2, 1/2)": [60, 60, 68, 68, 96, 96, 112, 112, 130, 130, 146, 146, 169, 169, 184, 184, 214, 214, 273, 273, 302, 302, 439, 439, 483, 483, 848, 848, 876, 876]}, "dispersion_cm-1": {"(ζ, 0, 0)": {"ζ = 0": [0, 0, 0, 19, 62, 67, 95, 107, 108, 126, 130, 148, 160, 168, 180, 191, 195, 198, 263, 275, 302, 316, 446, 452, 495, 497, 849, 852, 863, 868], "ζ = 1/4*": [20, 32, 44, 63, 70, 84, 95, 107, 111, 121, 125, 154, 158, 167, 180, 183, 193, 198, 265, 273, 298, 309, 447, 451, 495, 497, 854, 857, 864, 870], "ζ = 1/2": [31, 49, 54, 63, 83, 96, 99, 113, 114, 123, 128, 147, 155, 171, 175, 186, 186, 198, 266, 272, 294, 300, 449, 450, 495, 496, 862, 863, 863, 870]}, "(0, ζ, 0)": {"ζ = 0": [0, 0, 0, 46, 62, 67, 95, 107, 123, 126, 130, 148, 150, 168, 183, 191, 194, 198, 266, 275, 302, 310, 446, 451, 495, 497, 849, 850, 868, 893], "ζ = 1/4*": [23, 32, 56, 63, 72, 84, 93, 117, 121, 125, 140, 153, 159, 169, 193, 196, 196, 197, 278, 284, 295, 300, 442, 445, 490, 490, 842, 842, 878, 894], "ζ = 1/2": [48, 48, 60, 60, 93, 93, 105, 105, 117, 117, 148, 148, 175, 175, 194, 194, 213, 213, 284, 284, 294, 294, 438, 438, 484, 484, 835, 835, 890, 890]}, "(0, 0, ζ)": {"ζ = 0": [0, 0, 0, 19, 62, 67, 95, 107, 108, 123, 126, 130, 160, 168, 174, 191, 198, 239, 263, 275, 302, 311, 446, 452, 495, 497, 849, 852, 863, 868], "ζ = 1/4*": [13, 17, 35, 48, 62, 71, 93, 97, 117, 121, 122, 131, 164, 166, 180, 185, 196, 232, 265, 274, 302, 310, 447, 452, 495, 497, 852, 853, 862, 867], "ζ = 1/2": [19, 26, 41, 55, 79, 83, 87, 90, 113, 121, 121, 132, 163, 173, 174, 184, 199, 220, 268, 271, 302, 308, 448, 451, 496, 496, 854, 857, 858, 865]}}, "density_of_states": {"bin_width_cm-1": 50, "percent_of_modes": [4, 18, 17, 18, 3, 12, 2, 0, 6, 7, 0, 0, 0, 0, 0, 0, 4, 10]}, "mean_frequency_cm-1": 290, "mean_frequency_by_element_cm-1": {"La": 91, "B": 643, "S": 239}, "debye_temperature_of_the_mean_frequency_K": 557, "widest_gap_cm-1": 338, "branch_groups": [{"branches": 18, "range_cm-1": [0, 239], "kinetic_energy_percent": {"S": 63, "La": 33}}, {"branches": 4, "range_cm-1": [263, 318], "kinetic_energy_percent": {"S": 94}}, {"branches": 2, "range_cm-1": [438, 452], "kinetic_energy_percent": {"B": 53, "S": 47}}, {"branches": 2, "range_cm-1": [483, 497], "kinetic_energy_percent": {"S": 64, "B": 36}}, {"branches": 4, "range_cm-1": [835, 894], "kinetic_energy_percent": {"B": 83, "S": 17}}], "zero_point_energy_meV_per_atom": 54.0, "vibrational_free_energy_meV_per_atom": {"50 K": 53, "100 K": 50, "200 K": 33, "298 K": 8, "600 K": -108, "1000 K": -317}, "vibrational_entropy_J_per_K_mol_atoms": {"50 K": 3.7, "100 K": 10.3, "200 K": 20.9, "298 K": 28.5, "600 K": 44.0, "1000 K": 56.2}, "isochoric_heat_capacity_J_per_K_mol_atoms": {"50 K": 6.5, "100 K": 12.5, "200 K": 17.9, "298 K": 20.4, "600 K": 23.4, "1000 K": 24.3}, "isochoric_specific_heat_at_298_K_J_per_g_K": 0.416, "mean_on_site_force_constant_N_per_m": {"La": 87, "B": 307, "S": 162}, "rms_displacement_along_one_axis_at_298_K_Å": {"La": 0.115, "B": 0.107, "S": 0.127}, "rms_displacement_along_one_axis_at_0_K_Å": {"La": 0.041, "B": 0.061, "S": 0.058}, "rms_displacement_by_axis_at_298_K_Å": {"La": {"a": 0.11, "b": 0.125, "c": 0.106}, "B": {"a": 0.111, "b": 0.099, "c": 0.11}, "S": {"a": 0.111, "b": 0.114, "c": 0.146}}}, "ground_state": {"method": "r²SCAN", "program": "dft", "energy_above_hull_meV_per_atom": 66, "magnetic_order": "none"}, "notes_on_the_results": {"notes": ["The zone's boundary is listed only where a wave doubles the cell. The softest mode there has 56% of its kinetic energy on La and 39% on S, and moves the atoms mostly along a.", "The remaining notes are on the crystal's structure and ground state.", "The crystal lies 66 meV per atom above another structure of this formula, one built by analogy with a form of PrBS₃, in space group Pna2_1."]}, "run_times": {"this_property": ["r²SCAN single point, 19 runs (10 atoms, 128 k-points): 24 to 44 s each on 4 vCPUs (Intel Xeon), summing to 13 min.", "r²SCAN single point, 59 runs (20 atoms, 64 k-points): 7 to 37 s each on 16 vCPUs, summing to 20 min.", "r²SCAN DFPT permittivity and Born charges with their ground state (10 atoms, 72 k-points, further k-points of its own for the field's response): 22 s on 16 vCPUs (AMD EPYC).", "phonopy, phonon spectrum and thermal properties from given force constants (10 atoms): 3 s on 4 vCPUs (AMD EPYC).", "phonopy, phonon density of states from given force constants (10 atoms): 2 s on 4 vCPUs (AMD EPYC).", "phonopy, phonon dispersion from given force constants (10 atoms): 1 s on 4 vCPUs (AMD EPYC).", "Together these used 6.2 vCPU-hours."]}}